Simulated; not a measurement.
{"material": "amorphous Zr₉₀Ta₁₀ oxide", "family": "amorphous high-κ oxides", "design": {"base": "Zr", "second": "Ta", "second_percent": 10, "third": null, "third_percent": 0, "fourth": null, "fourth_percent": 0, "nitrogen": 0}, "nominal_atomic_percent": {"O": 67.21, "Ta": 3.28, "Zr": 29.51}, "method": "One cell of this glass, which learned potentials quenched from the melt and DFT then relaxed. One cell's values scatter about the glass's. Springs kept the hot anions from pairing. So fast a quench leaves more disorder than a real glass has, and the composition may really crystallise or unmix. VASP then calculated the cells in r²SCAN+rVV10 at one k-point, without spin. A cell counts as relaxed if no force is over 0.15 eV/Å. A learned potential proposes how the ions follow a strain or a field, and directions in which it slides are pinned. That can leave one cell's modulus a fifth too high. The moduli are Voigt's averages, an upper bound. Neighbours are counted within 1.32 times the cation's usual distance to its three nearest anions, and their means are over the cations. The mean bond length averages each kind of bond's median. The formation energy is from the elements' crystals and molecules, whose runs had their own cutoff and k-meshes, with no correction. The electrons' responses are plain r²SCAN's. The spectrum is of independent electrons on a finer mesh, with the empty bands raised by HSE06's shift. Tauc's line is fitted where α is 30,000 to 200,000 per cm, and no gap is given where it ends well below the cells' lowest transitions. The index is at 633 nm, from ε∞ in a finite field, with that spectrum's dispersion.", "check_against_measurements": {"summary": "Against measurements on dense films and bulk glasses of oxides and oxynitrides, this method's mean error, and its root-mean-square error in a change, were: density 1% low and 5% (45 cases); Young's modulus 18% low and 21% (29 cases); index 1% high and 3% (34 cases); dielectric constant κ 3% low and 37% (76 cases); Tauc gap 13% low and 23% (31 cases, and 1 with no value). Over amorphous materials of all sorts, they were 1% high and 2% for 50 bond lengths, and 1% high and 13% for 53 coordination numbers. No formation energy or thermal conductivity was compared.", "properties": {"density": {"bar": "met", "least_change_taken_as_resolved": "12%"}, "Young's modulus": {"bar": "missed, with an error in a change of 21% (23% among films), against a bar of 11% and 64% for predicting no change", "least_change_taken_as_resolved": "26%"}, "refractive index": {"bar": "missed, with an error in a change of 4.1% among films, against a bar of 3.5% and 19% for predicting no change", "least_change_taken_as_resolved": "7%"}, "dielectric constant κ": {"bar": "missed, with an error in a change of 37% (45% among films), against a bar of 15% and 90% for predicting no change", "least_change_taken_as_resolved": "57%"}, "Tauc gap": {"bar": "missed, with an error in a change of 23%, against a bar of 9% and 39% for predicting no change", "least_change_taken_as_resolved": "26%"}, "mean bond length": {"bar": "missed, with an error in a change of 2.7% among films, against a bar of 2% and 22% for predicting no change", "least_change_taken_as_resolved": "4%"}, "mean coordination number": {"bar": "missed, with an error in a change of 13% (15% among films), against a bar of 10% and 69% for predicting no change", "least_change_taken_as_resolved": "17%"}}}, "known_limit": "In the comparison with measurements, five of nine films with much La or Zr had a calculated κ of 1.6 to 1.8 times the measured one, though two of LaLuO₃ had a third too little. So a rise in κ that comes from adding either may not be real.", "atoms_in_the_cell": {"O": 68, "Ta": 4, "Zr": 29}, "density_g_per_cm3": 5.871, "youngs_modulus_gpa": 141.392, "mean_coordination": 6.636, "mean_bond_length_angstrom": 2.124, "formation_energy_ev_per_atom": -3.575, "static_dielectric_constant": 20.247, "refractive_index": 2.186, "tauc_gap_ev": 5.0, "bulk_modulus_gpa": 118.589, "shear_modulus_gpa": 54.328, "electronic_dielectric_constant": 4.609, "hse06_gap_between_levels_at_gamma_ev": 5.066, "failures": [], "structure_from_the_learned_potential": {"cubic_cell_side_angstrom": 10.85, "positions_angstrom": {"O": [[6.484, 5.33, 2.904], [1.415, 4.467, 8.992], [10.599, 2.672, 2.564], [5.815, 6.754, 0.643], [4.212, 8.663, 2.27], [5.315, 1.221, 10.137], [3.185, 6.236, 9.191], [3.744, 4.849, 3.446], [6.799, 7.765, 2.607], [6.393, 1.702, 6.755], [10.818, 8.674, 1.812], [7.537, 5.456, 10.037], [2.263, 10.08, 9.262], [2.029, 0.745, 2.272], [3.645, 1.296, 7.604], [4.731, 9.881, 8.089], [0.695, 1.063, 4.699], [8.662, 4.406, 1.26], [6.162, 3.717, 0.23], [8.894, 6.264, 2.963], [9.113, 10.592, 3.602], [0.388, 3.013, 6.456], [8.395, 8.078, 4.767], [5.515, 0.066, 2.142], [10.354, 2.761, 10.445], [4.356, 9.495, 10.546], [1.724, 10.307, 6.54], [6.172, 2.42, 3.883], [2.981, 5.28, 6.414], [10.14, 9.742, 9.898], [0.813, 7.924, 8.489], [4.068, 2.253, 2.469], [5.435, 6.723, 4.916], [3.348, 6.356, 1.36], [1.043, 6.231, 2.644], [3.769, 4.188, 10.573], [5.338, 7.347, 8.757], [7.012, 9.663, 6.905], [1.491, 3.9, 1.231], [7.81, 9.91, 1.724], [4.035, 9.664, 5.035], [2.096, 9.484, 3.38], [8.179, 1.31, 9.585], [5.29, 4.029, 5.535], [10.83, 4.648, 4.175], [2.949, 7.186, 4.004], [10.833, 5.831, 0.168], [10.472, 0.42, 1.2], [6.722, 10.692, 4.715], [3.901, 1.253, 4.944], [8.811, 7.483, 8.83], [3.175, 7.766, 7.088], [2.777, 1.577, 10.562], [8.504, 2.085, 4.732], [7.994, 4.611, 5.829], [8.674, 3.6, 8.508], [2.386, 3.232, 4.861], [7.127, 9.495, 10.186], [5.686, 4.847, 8.054], [10.325, 5.395, 7.68], [7.944, 1.689, 1.27], [1.75, 7.743, 10.83], [8.693, 7.491, 0.771], [9.681, 10.366, 7.062], [1.023, 6.812, 5.73], [7.107, 6.795, 6.856], [0.008, 9.137, 4.601], [0.823, 1.355, 8.206]], "Ta": [[3.842, 0.403, 9.292], [6.938, 2.972, 5.577], [4.183, 3.149, 4.165], [7.552, 6.015, 1.339]], "Zr": [[5.238, 10.778, 6.28], [10.726, 3.308, 8.464], [8.096, 3.1, 10.493], [0.956, 1.926, 0.865], [10.438, 7.741, 10.351], [10.556, 4.742, 2.064], [8.698, 0.025, 0.043], [5.909, 9.138, 1.07], [1.468, 6.142, 7.624], [2.002, 8.637, 5.337], [8.585, 9.928, 5.531], [8.341, 5.586, 8.02], [3.335, 8.302, 9.152], [2.047, 7.866, 2.032], [1.937, 1.535, 6.352], [0.421, 10.187, 8.211], [7.368, 0.808, 3.0], [7.017, 8.48, 8.464], [0.356, 10.599, 3.101], [7.41, 6.315, 4.684], [4.778, 6.669, 2.87], [4.512, 2.549, 0.541], [10.416, 2.741, 4.599], [1.909, 5.409, 4.487], [5.324, 5.378, 9.91], [3.765, 10.773, 3.239], [4.762, 6.199, 6.821], [8.978, 8.39, 2.732], [2.073, 5.435, 10.827]]}}, "structure_relaxed_by_dft": {"cubic_cell_side_angstrom": 10.803, "positions_angstrom": {"O": [[6.393, 5.241, 2.984], [1.372, 4.406, 8.891], [10.718, 2.557, 2.454], [5.76, 6.635, 0.732], [4.149, 8.678, 2.266], [5.42, 1.308, 10.049], [3.203, 6.128, 9.081], [3.613, 4.784, 3.4], [6.714, 7.691, 2.652], [6.478, 1.741, 6.713], [10.772, 8.589, 1.609], [7.511, 5.357, 10.043], [2.373, 9.993, 9.08], [2.031, 0.467, 1.982], [3.733, 1.164, 7.508], [4.993, 9.83, 8.106], [0.921, 1.006, 4.535], [8.675, 4.295, 1.272], [6.175, 3.777, 0.46], [8.78, 6.115, 3.03], [9.272, 0.613, 3.865], [0.199, 2.756, 6.372], [8.17, 8.079, 4.772], [5.486, 0.167, 2.121], [10.306, 2.786, 10.376], [4.389, 9.519, 10.551], [1.714, 10.17, 6.434], [5.953, 2.455, 3.917], [2.878, 5.32, 6.394], [10.062, 9.675, 9.801], [0.759, 7.872, 8.474], [3.827, 2.18, 2.465], [5.284, 6.647, 4.948], [3.29, 6.311, 1.34], [0.958, 6.221, 2.668], [3.798, 4.101, 10.524], [5.334, 7.297, 8.911], [7.137, 9.718, 6.866], [1.542, 3.846, 1.156], [7.933, 9.905, 2.007], [4.213, 9.573, 5.009], [1.947, 9.411, 3.537], [8.265, 1.254, 9.494], [5.087, 4.045, 5.58], [10.797, 4.483, 4.126], [2.949, 7.128, 3.923], [0.032, 5.779, 0.148], [10.422, 0.43, 1.075], [6.797, 10.745, 4.65], [3.8, 1.183, 4.9], [8.706, 7.455, 8.838], [3.327, 7.773, 7.146], [2.887, 1.532, 10.476], [8.264, 2.689, 4.416], [7.814, 4.756, 5.966], [8.598, 3.587, 8.447], [2.324, 3.238, 4.993], [7.116, 9.415, 10.309], [5.774, 4.788, 8.064], [10.232, 5.354, 7.578], [7.846, 1.662, 1.192], [1.813, 7.717, 10.755], [8.621, 7.307, 0.795], [9.798, 10.375, 6.868], [1.056, 6.938, 5.686], [6.933, 6.904, 6.924], [10.185, 9.136, 4.075], [0.888, 1.304, 8.232]], "Ta": [[3.967, 0.365, 9.249], [6.798, 3.144, 5.595], [4.039, 3.1, 4.158], [7.473, 5.83, 1.391]], "Zr": [[5.373, 10.771, 6.264], [10.63, 3.243, 8.35], [8.074, 3.058, 10.416], [1.023, 1.892, 0.708], [10.359, 7.7, 10.365], [10.563, 4.631, 2.019], [8.644, 10.788, 0.068], [5.951, 9.153, 1.232], [1.352, 6.136, 7.592], [2.453, 8.562, 5.438], [8.638, 9.965, 5.373], [8.22, 5.596, 8.014], [3.377, 8.218, 9.273], [1.985, 7.85, 2.048], [1.941, 1.452, 6.284], [0.44, 10.093, 8.176], [7.377, 1.093, 3.067], [6.93, 8.524, 8.429], [0.27, 10.607, 2.949], [7.272, 6.357, 4.713], [4.71, 6.582, 2.837], [4.578, 2.497, 0.605], [10.318, 2.532, 4.472], [1.825, 5.401, 4.491], [5.323, 5.338, 9.924], [3.673, 10.726, 3.151], [4.721, 6.096, 6.874], [8.965, 8.167, 2.739], [2.096, 5.368, 10.712]]}}, "run_times": ["melt and quench on the learned potential PET-MAD-S 1.6 (with VASP's single points, to correct its pressure), 6 runs (97 to 101 atoms): 6,954 to 13,055 s each on 4 vCPUs (AMD EPYC).", "r²SCAN+rVV10 relaxation in VASP, 6 runs (97 to 101 atoms): 457 to 972 s each on 16 vCPUs (AMD EPYC, Intel Xeon).", "r²SCAN response to a field in VASP, 4 runs (97 to 101 atoms): 1,179 to 2,074 s each on 16 vCPUs (AMD EPYC, Intel Xeon).", "r²SCAN+rVV10 force constants in VASP, 4 runs (97 to 101 atoms): 483 to 661 s each on 16 vCPUs (AMD EPYC, Intel Xeon).", "r²SCAN+rVV10 elastic constants in VASP, 6 runs (97 to 101 atoms): 647 to 1,115 s each on 16 vCPUs (AMD EPYC).", "HSE06 levels in VASP, 4 runs (97 to 101 atoms): 208 to 676 s each on 16 vCPUs (AMD EPYC, Intel Xeon).", "r²SCAN optical spectrum in VASP, 4 runs (97 to 101 atoms): 568 to 941 s each on 16 vCPUs (AMD EPYC, Intel Xeon)."]}